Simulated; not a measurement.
{"formula": "Sr3Ga4Al2", "space_group": "C2/m", "property": "electric field gradients and quadrupole couplings", "method": {"name": "r²SCAN", "program": "dft", "known_error": "In our tests on 74 crystals, 83 quadrupole couplings of various elements lay typically 10% from the measured ones, and within 25% four times in five, though small ones can be far off."}, "notes": ["The gradients are for atoms at rest. Vzz is the tensor's principal value of largest size. A coupling is the size of eQVzz/h, for the isotope's tabulated quadrupole moment Q (Stone, IAEA, INDC(NDS)-0833, 2021). A site's number counts its element's sites in the structure's order."], "caution": "Some of these results are doubtful; see the notes after them.", "values": {"sites": {"Sr1": {"Vzz_1e21_V_per_m2": 5.27, "asymmetry": 0.77, "isotope": "87Sr", "quadrupole_coupling_size_MHz": 38.8, "highest_NQR_line_MHz": 6.15}, "Sr2": {"Vzz_1e21_V_per_m2": 3.48, "asymmetry": 0.22, "isotope": "87Sr", "quadrupole_coupling_size_MHz": 25.7, "highest_NQR_line_MHz": 4.26}, "Ga1": {"Vzz_1e21_V_per_m2": 5.6, "asymmetry": 0.97, "isotope": "69Ga", "quadrupole_coupling_size_MHz": 23.1, "highest_NQR_line_MHz": 13.2}, "Ga2": {"Vzz_1e21_V_per_m2": -1.18, "asymmetry": 0.49, "isotope": "69Ga", "quadrupole_coupling_size_MHz": 4.87, "highest_NQR_line_MHz": 2.53}, "Al": {"Vzz_1e21_V_per_m2": 1.56, "asymmetry": 0.44, "Vzz_axis": "at 85° to its shortest bond (to Ga)", "isotope": "27Al", "quadrupole_coupling_size_MHz": 5.53, "highest_NQR_line_MHz": 1.6}}}, "structure": {"cell": {"a": 11.472, "b": 4.528, "c": 8.971, "beta": 105.56}, "sites": [["Sr", "2a", 0, 0, 0], ["Sr", "4i", 0.3736, 0, 0.3124], ["Ga", "4i", 0.1031, 0, 0.4308], ["Ga", "4i", 0.2746, 0, 0.9409], ["Al", "4i", 0.3277, 0, 0.6711]], "relaxed_in": "r²SCAN", "starting_structure": "a calculated one from the Alexandria database"}, "ground_state": {"method": "r²SCAN", "program": "dft", "energy_above_hull_meV_per_atom": 39, "magnetic_order": "none"}, "notes_on_the_results": {"notes": ["By Löwdin's projections, Al's p orbital along the axis of Vzz holds 0.65 electrons, and the two across it 0.72 each on average. These counts move charge from anions to cations, so they compare only between sites with like neighbours, and to about 0.03 electron. In our tests an imbalance of under 0.2 electron followed the gradient poorly.", "At Sr1, Sr2, Ga1 and Ga2, a coarser mesh of k-points may change the gradient by up to a quarter, or by 0.04 × 10²¹ V/m² where it is small.", "Where the asymmetry is near 1, Vzz's sign and axis say little.", "The remaining notes are on the crystal's structure and ground state.", "Another structure of this formula, one from Alexandria in space group P-6m2, lies 26 meV per atom below the crystal."]}, "run_times": {"this_property": ["r²SCAN single point with electric field gradients, 2 runs (9 atoms): 9 s (800 k-points) and 43 s (1,800 k-points) on 16 vCPUs.", "r²SCAN single point (9 atoms, 480 k-points): 11 s on 16 vCPUs (AMD EPYC).", "Together these used 17 vCPU-minutes."]}}